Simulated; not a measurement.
{"formula": "Sr2TaMoO6", "space_group": "I4/m", "property": "a calculation that gave no result", "of": {"calculation": "magnetocrystalline anisotropy", "settings": {"functional": "r2SCAN", "self-consistent": false}}, "method": {"name": "magnetocrystalline anisotropy, for the crystal as relaxed in r²SCAN+U (U = 2.7 eV on Mo)", "program": "dft"}, "notes": ["The remaining notes are on the crystal's structure and ground state.", "The gap in r²SCAN+U may be too narrow, but a U on Mo or W can also open a gap in a crystal that is really a metal.", "r²SCAN+U can choose the wrong magnetic order, or give one to a crystal that really has none."], "caution": "The crystal's structure or ground state is in some doubt; see the notes after the results.", "structure": {"cell": {"a": 5.674, "c": 8.161}, "sites": [["Sr", "4d", 0, 0.5, 0.25], ["Ta", "2a", 0, 0, 0], ["Mo", "2b", 0, 0, 0.5], ["O", "4e", 0, 0, 0.2428], ["O", "8h", 0.194, 0.2902, 0]], "relaxed_in": "r²SCAN+U (U = 2.7 eV on Mo)", "starting_structure": "a calculated one, made by putting other elements into a structure from the Materials Project or the Crystallography Open Database and relaxing it with the learned potential PET-OMat"}, "ground_state": {"method": "r²SCAN+U", "program": "dft", "energy_above_hull_meV_per_atom": 0, "magnetic_order": "antiferromagnetic"}, "notes_on_the_results": {"notes": ["The anisotropy is not settled, since the spins' response to spin–orbit coupling could not be solved in second variation. Self-consistent runs, which don't need that response, weren't made.", "The remaining notes are on the crystal's structure and ground state.", "The lowest calculated mixture of competing phases rests on the fitted energy of Mo, with which that metal's compounds are usually off by 0.1 eV for each of its atoms, and seldom by over 0.3. Alloys and other metal-rich compounds of Mo are left out in r²SCAN+U, and one of them might lower the mixture."]}, "run_times": {"this_calculation": ["r²SCAN single point with force-theorem magnetic anisotropy, stopped by an error (20 atoms, 32 k-points, spin-polarised): 18 s on 16 vCPUs (AMD EPYC).", "r²SCAN single point, 2 runs (20 atoms, spin-polarised): 19 s (32 k-points) and 37 s (64 k-points) on 4 vCPUs (AMD EPYC).", "pymatgen, Ewald sums of magnetic dipoles: 1 s on 4 vCPUs (Intel Xeon).", "Together these used 8.6 vCPU-minutes."]}}